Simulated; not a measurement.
{"formula": "VS3", "space_group": "P2_1/m", "property": "refractive index and optical absorption", "method": {"name": "r²SCAN+rVV10 by independent particles, moved to HSE06's gap, without excitons, local fields, phonons or spin–orbit coupling", "program": "dft", "known_error": "We have no test on magnets, and in our tests on 54 other crystals with direct gaps over 1.2 eV, it missed the refractive index measured below the gap by 3% on average."}, "notes": ["HSE06 can open a false gap in a magnetic chalcogenide, pnictide or intermetallic compound of V, Cr, Fe, Co or Ni that is really a metal, or make a real gap far too wide: in one of our tests three times the measured one.", "The onsets share the error of HSE06's gap. In our tests on 44 magnetic insulators of 3d metals, HSE06 missed the measured gap, mostly an edge of absorption, by 0.7 eV on average, and was usually too wide.", "The remaining notes are on the crystal's structure and ground state.", "Without a U, the gap in r²SCAN+rVV10 of a compound with moments on an open d shell can be several times too narrow.", "r²SCAN+rVV10 can choose the wrong magnetic order, or give one to a crystal that really has none."], "caution": "Some of these results are doubtful; see the notes after them.", "structure": {"cell": {"a": 4.859, "b": 3.341, "c": 8.851, "beta": 97.57}, "sites": [["V", "2e", 0.2143, 0.25, 0.3495], ["S", "2e", 0.0349, 0.25, 0.8182], ["S", "2e", 0.6263, 0.25, 0.8242], ["S", "2e", 0.7382, 0.25, 0.4535]], "relaxed_in": "r²SCAN+rVV10", "starting_structure": "a calculated one from the Alexandria database"}, "values": {"refractive_index_at_long_wavelengths": 3.05, "electronic_permittivity": 9.3, "refractive_index_at_589_nm": 3.62, "refractive_index_at_589_nm_by_polarisation": {"perpendicular to the ab plane": 3.27, "at 8° from b": 3.62, "at 7° from a": 3.94}, "birefringence_at_long_wavelengths": 0.381, "birefringence_at_589_nm": 0.672, "abbe_number": null, "onset_of_direct_absorption_at_1_per_μm_eV": 2.04, "onset_above_band_gap_eV": 0.5, "onset_of_direct_absorption_at_10_per_μm_eV": 2.78, "direct_absorption_at_589_nm_per_μm": 3.5, "efficiency_of_an_ideal_solar_cell_0.5_μm_thick_by_direct_absorption_percent": 16.1}, "ground_state": {"method": "r²SCAN+rVV10", "program": "dft", "energy_above_hull_meV_per_atom": 23, "magnetic_order": "antiferromagnetic"}, "notes_on_the_results": {"notes": ["Every transition is moved up by 1.08 eV, which makes the least direct gap 1.85 eV, as in HSE06. The band gap in HSE06 is 1.54 eV, and without phonons nothing is absorbed between the two.", "The transition across r²SCAN+rVV10's least direct gap is weak: its Kane energy 2|p|²/m is 0.01 eV, as a mean over polarisations. The first transition at that point whose mean Kane energy is 1 eV or more lies 2.18 eV higher.", "Some polarisation reaches 1 per μm at 2.02 eV, and at 2.12 eV all of them do, a spread of 0.10 eV. The first polarisation lies at 13° from a and the last at 7° from b, 86° apart.", "Up to 9 eV, the mean ε₂, smoothed, has peaks of 16 at 4.3 eV and 11 at 5.8 eV.", "Light of 589 nm lies above the direct gap, so the index there is the real part of a complex one, which we haven't tested and which can change fast with the wavelength. The mean index rises by 0.1450 from 656 to 486 nm, for an Abbe number of 18.1, which doesn't count, since the crystal absorbs at or near those wavelengths.", "Sunlight (AM1.5G) offers 27.5 mA/cm² above the band gap of 1.54 eV, of which a film 500 nm thick on a mirror, with no reflection at its front, absorbs 14.3 by direct transitions. With only the radiative loss of a perfect absorber with that gap, a film's efficiency would be 16.1%. With so indirect a gap a real film also absorbs with a phonon's help, as silicon does, and could be far more efficient. That is as uncertain as the absorption near the edge.", "The shift exceeds the gap that it corrects, so the strength of the absorption near the edge is uncertain. Where that absorption is strong, the index is uncertain too, even at long wavelengths. In a magnet one shift for all transitions is crude, and those within an ion's own shell, which colour many such crystals, are missing. Its magnetic order, with its orbitals, has less symmetry than the given structure, and so adds to any difference between polarisations. Domains, or warmth, would average that part out. Local fields would lower the index and the absorption most for light polarised perpendicular to its layers. In our tests on four layered semiconductors, that index less the one within the layers was 0.2 to 0.6 too high, so a large birefringence may be half the real one, and a small one many times too small or of the wrong sign.", "The remaining notes are on the crystal's structure and ground state.", "Learned potentials relaxed some other structures of this formula and put them higher, and DFT didn't calculate them, so one may still be lower."]}, "run_times": {"this_property": ["HSE06 single point with band energies (16 atoms, 24 k-points, bands at 5 k-points, spin-polarised): 25 s on 16 vCPUs (AMD EPYC).", "r²SCAN+rVV10 single point with independent-particle optics, 2 runs (16 atoms, 160 k-points, spin-polarised): 38 s (1 k-point for the optics, 43 empty bands) and 13 min (77 empty bands) on 16 vCPUs (AMD EPYC).", "Together these used 3.8 vCPU-hours."]}}